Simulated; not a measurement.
{"formula": "Sr3CoRuO6", "space_group": "C2/c", "property": "infrared spectrum", "method": {"name": "r²SCAN+U (U = 2.3 eV on Co), from the harmonic vibrations at Γ and the Born charges, with those charges from Berry phases, and with the electronic permittivity in HSE06", "program": "dft", "known_error": "In our tests of r²SCAN on 200 measured infrared and Raman lines of 41 crystals, half of the frequencies were within 1.6% and nine in ten within 7%, soft ones worst, but no intensity was compared with a measurement; none of those tests was on a magnet."}, "notes": ["In our tests HSE06's electronic permittivity was 5% below the measured one in MnO, and 7 to 25% below PBEsol+U's in four oxides.", "By symmetry, the optical modes are 14Ag + 16Bg, seen in Raman spectra alone; and 16Au + 17Bu, seen in infrared spectra alone.", "Only a few kinds of bond are examined in naming a mode's motion, so it may also stretch others.", "The magnetic order has less symmetry than the atoms, and the modes are averaged over its domains, so any splitting that it causes is left out.", "The lines are at their harmonic, transverse frequencies. Stability away from Γ wasn't calculated. Intensities are areas, averaged over directions and for a mole of the formula as it's written. A relative one has the largest as 100, and is null where symmetry forbids the line. Brackets give the direction of the field that is absorbed. Only the main shares of the kinetic energy are given.", "The remaining notes are on the crystal's structure and ground state.", "r²SCAN+U can choose the wrong magnetic order, or give one to a crystal that really has none.", "With a U, an order of the d orbitals can distort a crystal far more than it really does."], "caution": "The crystal's structure or ground state is in some doubt; see the notes after the results.", "structure": {"cell": {"a": 9.116, "b": 9.638, "c": 6.794, "beta": 92.68}, "sites": [["Sr", "4e", 0, 0.1148, 0.25], ["Sr", "8f", 0.1832, 0.4323, 0.3897], ["Co", "4e", 0, 0.7637, 0.25], ["Ru", "4c", 0.25, 0.25, 0], ["O", "8f", 0.0695, 0.3484, 0.0544], ["O", "8f", 0.1224, 0.0868, 0.9082], ["O", "8f", 0.2145, 0.3141, 0.7142]], "relaxed_in": "r²SCAN+U (U = 2.3 eV on Co)", "starting_structure": "a calculated one from the Materials Project"}, "values": {"infrared_active_lines": 33, "strongest_line_cm-1": 538, "its_intensity_km_per_mol": 1194, "total_intensity_km_per_mol": 7401, "highest_polar_longitudinal_frequency_cm-1": 667, "lines": [{"frequency_cm-1": 104, "symmetry": "Bg", "relative_intensity": null, "raman_active": true, "kinetic_energy": "Co 53%, Sr 40%"}, {"frequency_cm-1": 107, "symmetry": "Bu (⊥ b)", "relative_intensity": 0, "raman_active": false, "kinetic_energy": "Sr 60%, Co 26%"}, {"frequency_cm-1": 110, "symmetry": "Ag", "relative_intensity": null, "raman_active": true, "kinetic_energy": "Sr 51%, Co 37%"}, {"frequency_cm-1": 113, "symmetry": "Bg", "relative_intensity": null, "raman_active": true, "kinetic_energy": "Sr 91%"}, {"frequency_cm-1": 121, "symmetry": "Bu (⊥ b)", "relative_intensity": 1, "raman_active": false, "kinetic_energy": "Sr 87%"}, {"frequency_cm-1": 121, "symmetry": "Au (∥ b)", "relative_intensity": 0, "raman_active": false, "kinetic_energy": "Sr 96%"}, {"frequency_cm-1": 124, "symmetry": "Ag", "relative_intensity": null, "raman_active": true, "kinetic_energy": "Sr 95%"}, {"frequency_cm-1": 126, "symmetry": "Bg", "relative_intensity": null, "raman_active": true, "kinetic_energy": "Sr 70%, Co 28%"}, {"frequency_cm-1": 132, "symmetry": "Bu (⊥ b)", "relative_intensity": 0, "raman_active": false, "kinetic_energy": "Sr 59%, Co 34%"}, {"frequency_cm-1": 132, "symmetry": "Au (∥ b)", "relative_intensity": 0, "raman_active": false, "kinetic_energy": "Ru 38%, Sr 35%, Co 16%"}, {"frequency_cm-1": 138, "symmetry": "Ag", "relative_intensity": null, "raman_active": true, "kinetic_energy": "Sr 78%, Co 16%"}, {"frequency_cm-1": 143, "symmetry": "Bu (⊥ b)", "relative_intensity": 3, "raman_active": false, "kinetic_energy": "Sr 46%, Ru 23%, Co 23%"}, {"frequency_cm-1": 149, "symmetry": "Bg", "relative_intensity": null, "raman_active": true, "kinetic_energy": "Sr 75%"}, {"frequency_cm-1": 155, "symmetry": "Ag", "relative_intensity": null, "raman_active": true, "kinetic_energy": "Sr 82%"}, {"frequency_cm-1": 155, "symmetry": "Bu (⊥ b)", "relative_intensity": 5, "raman_active": false, "kinetic_energy": "Sr 36%, Ru 34%, Co 15%"}, {"frequency_cm-1": 155, "symmetry": "Au (∥ b)", "relative_intensity": 2, "raman_active": false, "kinetic_energy": "Sr 73%, Ru 19%"}, {"frequency_cm-1": 167, "symmetry": "Bg", "relative_intensity": null, "raman_active": true, "kinetic_energy": "Sr 61%, O 25%"}, {"frequency_cm-1": 168, "symmetry": "Au (∥ b)", "relative_intensity": 2, "raman_active": false, "kinetic_energy": "Co 63%, Sr 16%"}, {"frequency_cm-1": 177, "symmetry": "Bg", "relative_intensity": null, "raman_active": true, "kinetic_energy": "Sr 90%"}, {"frequency_cm-1": 181, "symmetry": "Bu (⊥ b)", "relative_intensity": 33, "raman_active": false, "kinetic_energy": "Sr 44%, Ru 28%, O 21%"}, {"frequency_cm-1": 190, "symmetry": "Au (∥ b)", "relative_intensity": 12, "raman_active": false, "kinetic_energy": "Sr 41%, Ru 39%, O 20%"}, {"frequency_cm-1": 195, "symmetry": "Bg", "relative_intensity": null, "raman_active": true, "kinetic_energy": "Sr 52%, O 35%"}, {"frequency_cm-1": 199, "symmetry": "Ag", "relative_intensity": null, "raman_active": true, "kinetic_energy": "Sr 56%, O 39%"}, {"frequency_cm-1": 201, "symmetry": "Bu (⊥ b)", "relative_intensity": 18, "raman_active": false, "kinetic_energy": "Sr 55%, Ru 25%, O 18%"}, {"frequency_cm-1": 202, "symmetry": "Au (∥ b)", "relative_intensity": 34, "raman_active": false, "kinetic_energy": "Sr 58%, Ru 21%, O 20%"}, {"frequency_cm-1": 205, "symmetry": "Ag", "relative_intensity": null, "raman_active": true, "kinetic_energy": "O 63%, Sr 32%"}, {"frequency_cm-1": 207, "symmetry": "Bg", "relative_intensity": null, "raman_active": true, "kinetic_energy": "O 95%"}, {"frequency_cm-1": 220, "symmetry": "Au (∥ b)", "relative_intensity": 0, "raman_active": false, "kinetic_energy": "Ru 52%, Sr 26%, O 22%"}, {"frequency_cm-1": 226, "symmetry": "Ag", "relative_intensity": null, "raman_active": true, "kinetic_energy": "O 99%"}, {"frequency_cm-1": 244, "symmetry": "Bu (⊥ b)", "relative_intensity": 16, "raman_active": false, "kinetic_energy": "O 78%"}, {"frequency_cm-1": 244, "symmetry": "Bg", "relative_intensity": null, "raman_active": true, "kinetic_energy": "O 82%"}, {"frequency_cm-1": 257, "symmetry": "Bg", "relative_intensity": null, "raman_active": true, "kinetic_energy": "O 48%, Co 44%"}, {"frequency_cm-1": 261, "symmetry": "Bu (⊥ b)", "relative_intensity": 27, "raman_active": false, "kinetic_energy": "O 56%, Co 29%"}, {"frequency_cm-1": 265, "symmetry": "Ag", "relative_intensity": null, "raman_active": true, "kinetic_energy": "O 77%, Co 21%"}, {"frequency_cm-1": 285, "symmetry": "Au (∥ b)", "relative_intensity": 0, "raman_active": false, "kinetic_energy": "O 98%"}, {"frequency_cm-1": 298, "symmetry": "Au (∥ b)", "relative_intensity": 0, "raman_active": false, "kinetic_energy": "O 95%"}, {"frequency_cm-1": 311, "symmetry": "Bu (⊥ b)", "relative_intensity": 1, "raman_active": false, "kinetic_energy": "O 81%"}, {"frequency_cm-1": 326, "symmetry": "Ag", "relative_intensity": null, "raman_active": true, "kinetic_energy": "O 99%"}, {"frequency_cm-1": 332, "symmetry": "Bu (⊥ b)", "relative_intensity": 23, "raman_active": false, "kinetic_energy": "O 81%, Ru 17%"}, {"frequency_cm-1": 342, "symmetry": "Bu (⊥ b)", "relative_intensity": 19, "raman_active": false, "kinetic_energy": "O 79%"}, {"frequency_cm-1": 347, "symmetry": "Au (∥ b)", "relative_intensity": 11, "raman_active": false, "kinetic_energy": "O 82%, Ru 16%"}, {"frequency_cm-1": 352, "symmetry": "Bg", "relative_intensity": null, "raman_active": true, "kinetic_energy": "O 99%"}, {"frequency_cm-1": 357, "symmetry": "Au (∥ b)", "relative_intensity": 4, "raman_active": false, "kinetic_energy": "O 93%"}, {"frequency_cm-1": 358, "symmetry": "Bg", "relative_intensity": null, "raman_active": true, "kinetic_energy": "O 95%"}, {"frequency_cm-1": 369, "symmetry": "Bg", "relative_intensity": null, "raman_active": true, "kinetic_energy": "O 89%"}, {"frequency_cm-1": 371, "symmetry": "Ag", "relative_intensity": null, "raman_active": true, "kinetic_energy": "O 100%"}, {"frequency_cm-1": 379, "symmetry": "Bu (⊥ b)", "relative_intensity": 51, "raman_active": false, "kinetic_energy": "O 84%"}, {"frequency_cm-1": 382, "symmetry": "Au (∥ b)", "relative_intensity": 26, "raman_active": false, "kinetic_energy": "O 84%"}, {"frequency_cm-1": 395, "symmetry": "Bu (⊥ b)", "relative_intensity": 36, "raman_active": false, "kinetic_energy": "O 83%, Ru 17%"}, {"frequency_cm-1": 448, "symmetry": "Ag", "relative_intensity": null, "raman_active": true, "kinetic_energy": "O 100%"}, {"frequency_cm-1": 484, "symmetry": "Au (∥ b)", "relative_intensity": 17, "raman_active": false, "kinetic_energy": "O 80%, Ru 20%", "motion": "stretches Ru–O"}, {"frequency_cm-1": 489, "symmetry": "Au (∥ b)", "relative_intensity": 1, "raman_active": false, "kinetic_energy": "O 93%"}, {"frequency_cm-1": 491, "symmetry": "Bu (⊥ b)", "relative_intensity": 54, "raman_active": false, "kinetic_energy": "O 83%, Ru 16%", "motion": "stretches Ru–O"}, {"frequency_cm-1": 513, "symmetry": "Bu (⊥ b)", "relative_intensity": 50, "raman_active": false, "kinetic_energy": "O 82%, Ru 17%", "motion": "stretches Ru–O"}, {"frequency_cm-1": 529, "symmetry": "Ag", "relative_intensity": null, "raman_active": true, "kinetic_energy": "O 100%", "motion": "stretches Ru–O"}, {"frequency_cm-1": 537, "symmetry": "Au (∥ b)", "relative_intensity": 37, "raman_active": false, "kinetic_energy": "O 84%", "motion": "stretches Ru–O"}, {"frequency_cm-1": 538, "symmetry": "Bu (⊥ b)", "relative_intensity": 100, "raman_active": false, "kinetic_energy": "O 85%", "motion": "stretches Ru–O"}, {"frequency_cm-1": 550, "symmetry": "Bg", "relative_intensity": null, "raman_active": true, "kinetic_energy": "O 100%", "motion": "stretches Ru–O"}, {"frequency_cm-1": 552, "symmetry": "Bg", "relative_intensity": null, "raman_active": true, "kinetic_energy": "O 99%", "motion": "stretches Ru–O"}, {"frequency_cm-1": 581, "symmetry": "Au (∥ b)", "relative_intensity": 33, "raman_active": false, "kinetic_energy": "O 84%", "motion": "stretches Ru–O"}, {"frequency_cm-1": 582, "symmetry": "Ag", "relative_intensity": null, "raman_active": true, "kinetic_energy": "O 99%", "motion": "stretches Ru–O"}, {"frequency_cm-1": 635, "symmetry": "Bg", "relative_intensity": null, "raman_active": true, "kinetic_energy": "O 100%", "motion": "stretches Ru–O"}, {"frequency_cm-1": 657, "symmetry": "Ag", "relative_intensity": null, "raman_active": true, "kinetic_energy": "O 100%", "motion": "stretches Ru–O"}]}, "ground_state": {"method": "r²SCAN+U", "program": "dft", "energy_above_hull_meV_per_atom": 0, "magnetic_order": "antiferromagnetic"}, "notes_on_the_results": {"notes": ["The Born charges, as means over directions and each element's atoms, are 2.66 for Sr, 1.62 for Co, 3.81 for Ru and −2.24 for O. A line's dipole needn't follow from the mean Born charges, since their principal values run from 2.15 to 3.11 for Sr, from 1.08 to 2.60 for Co, from 2.33 to 5.46 for Ru and from −3.58 to −1.47 for O.", "The remaining notes are on the crystal's structure and ground state.", "The crystal's relaxation began in space group R-3c with 22 atoms in the primitive cell, and didn't keep that symmetry.", "The crystal has moments on Ru, which has no U, and in our tests on such compounds the gap in r²SCAN+U was typically a third of HSE06's.", "The ground state leaves out spin–orbit coupling, which is strong on Ru, and can change or remove the moments, and with them the order and any gap."]}, "run_times": {"this_property": ["r²SCAN+U finite-difference Γ-point phonons with their ground state (44 atoms, 64 k-points, spin-polarised): 2.0 h on 16 vCPUs (AMD EPYC).", "r²SCAN+U single point with Berry-phase polarisation, 67 runs (44 atoms, 96 k-points, spin-polarised): 7.5 to 17 min each on 32 vCPUs, summing to 14 h.", "HSE06 single point (44 atoms, 18 k-points, spin-polarised): 54 min on 16 vCPUs (AMD EPYC).", "HSE06 DFPT permittivity and Born charges with their ground state (44 atoms, 18 k-points, further k-points of its own for the field's response, spin-polarised): 26 min on 32 vCPUs (AMD EPYC).", "Together these used 516 vCPU-hours."]}}